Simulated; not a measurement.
{"formula": "Ba2ZnUO6", "space_group": "Fm-3m", "property": "effective masses", "method": {"name": "r²SCAN without spin–orbit coupling or phonons, as the bare bands' conductivity masses, averaged over each edge's carriers at 300 K", "program": "The DFT code and BoltzTraP2 26.3.1"}, "notes": ["The distance to the next band is the least at one k-point, among the states within 0.1 eV of the edge.", "Values are capped at 50 mₑ. A heavier mass is only rough, and the interpolation's noise can make it far too light.", "In reality an actinide's 5f bands are much changed by spin–orbit coupling and by correlation, which are left out, so the figures for any edge that is made of them are only a rough guide.", "The remaining notes are on the crystal's structure and ground state.", "Where empty 5f levels set the gap, that in r²SCAN can be far narrower than a hybrid functional's, and we haven't tested it against measurement.", "With spin–orbit coupling a gap in r²SCAN is usually too narrow, so it needn't be nearer the real one than the gap without."], "caution": "Some of these results are doubtful; see the notes after them.", "structure": {"cell": {"a": 8.398}, "sites": [["Ba", "8c", 0.25, 0.25, 0.25], ["Zn", "4a", 0, 0, 0], ["U", "4b", 0.5, 0.5, 0.5], ["O", "24e", 0.2523, 0, 0]], "relaxed_in": "r²SCAN", "starting_structure": "a calculated one from the Materials Project"}, "values": {"electron_mass_mₑ": "over 50", "electron_density_of_states_mass_mₑ": "over 50", "conduction_bottom_at": "L", "distance_to_the_next_conduction_band_eV": 0.85, "hole_mass_mₑ": 1.5, "hole_density_of_states_mass_mₑ": 13, "effective_density_of_valence_states_at_300_K_per_cm3": 1.2e+21, "valence_top_at": "L", "distance_to_the_next_valence_band_eV": 0.0}, "ground_state": {"method": "r²SCAN", "program": "dft", "energy_above_hull_meV_per_atom": 5, "magnetic_order": "none"}, "notes_on_the_results": {"notes": ["Electrons, whose edge lies at L: 680 mₑ in all directions. Their density-of-states mass, with all bands and valleys, is 55 mₑ. At the edge's own wavevector, the next band lies 0.87 eV higher. Among the states within 0.1 eV of the edge, that vertical distance falls to about 0.85 eV.", "Two bands meet at the valence top.", "With spin–orbit coupling the conduction bottom is at X, so the electrons' masses may differ from these.", "The gap of these bands, 1.95 eV, is well under HSE06's with spin–orbit coupling, 3.27, so their edges may be other states than the real ones, or have other shapes."], "on_the_method": {"known_error": "We have no test on bands as narrow as its electrons', whose masses depend strongly on the functional, and whose real carriers often hop as small polarons."}}, "run_times": {"this_property": ["r²SCAN single point with band energies, 4 runs (10 atoms, 4×4×4 k-mesh): from 4 s (bands at 1 k-point) to 13 s (bands at 115 k-points) on 4 vCPUs (AMD EPYC), summing to 33 s.", "r²SCAN single point with band energies, 3 runs (10 atoms, 4×4×4 k-mesh): from 7 s (bands at 252 k-points) to 9 s (bands at 320 k-points) on 16 vCPUs (AMD EPYC), summing to 24 s.", "BoltzTraP2, band interpolation and Boltzmann transport (10 atoms, 3 bands, 443 irreducible k-points): 14 s on 4 vCPUs (Intel Xeon).", "Together these used 9.5 vCPU-minutes."]}}